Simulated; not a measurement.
{"step": "cyclo[CCCH2CH2CCH(O)CH2CH2]* → cyclo[CCCH2CH2CH(O)CCH2CH]* + H*", "face": "Ir(100)", "about": "Part of a network of reactions for the thermal atomic layer deposition of Ir on itself. The slab was cut from the crystal at rev-vdW-DF2's lattice (a = 3.859 Å), and is 7.7 Å thick, with its lowest 60% of atoms held. In rev-vdW-DF2 its surface energy is 22% above that of the lowest face that was tried, (111). In rev-vdW-DF2's tests of this slab with Cl, CO and an adatom, a finer k-mesh than the energies' moved an energy of adsorption by up to 0.009 eV (0.5%), a wider cell (where the site was the same) by 0.02 eV (0.9%), and more held layers by 0.06 eV (3.3%), where the percentages are of those energies' mean size. This face is as it was cut. A real clean Ir(100) takes on a denser, nearly hexagonal top layer, which many adsorbates undo, and which wasn't calculated.", "method": "Plane-wave PAW DFT in our DFT code. rev-vdW-DF2 made the structures and vibrations, from starts that learned potentials proposed, and r²SCAN+rVV10, optB88-vdW and RPBE are single points on those structures. optB88-vdW is close kin to rev-vdW-DF2, so their agreement shows little, and RPBE has no dispersion, so it binds large fragments too weakly. A star marks what is adsorbed. Each fragment is alone in its cell on a clean face, where a film that grows is crowded and rough. Energies are electronic, with no zero-point energy unless they say so. The slab is Ir80, with its lowest 48 atoms held, in a cell of 1.19 nm² by 25 Å, with a dipole correction. Its k-mesh is 2×2 shifted for structures and 3×3 shifted for energies, which are extrapolated from a Gaussian smearing of 0.2 eV. Each energy had a search for lower electronic states. rev-vdW-DF2's also tested for a magnet, and the other methods have spin only where it found one. Wavenumbers are with the slab held still, so by the reduced mass the stretch of a bond to one of its atoms is too low, by up to about half where that atom is much the lighter. Reactants and products are each at their lowest found, and apart, from runs that aren't among those timed here. Atoms count as bonded within 1.22 times the sum of their covalent radii plus 0.1 Å, and hollows of different stacking aren't told apart.", "search": "The learned potential PET-MAD began 18 scans and 40 guesses with the bonds half made, and refined the lowest, which it also tried at 24 other places. Another learned potential climbed from 32 copies of the lowest tops. DFT tried 3 of the lowest paths, and a lower one may exist. Moves between sites and conformers are taken to be faster than the step. One calculator jumped between all these structures, which is the likely cause of any warning on its trajectory's energy.", "known_errors": ["Against 15 barriers of small molecules on Ru, Rh, Ir and NiAl, derived from measurements (three are those of functionals that match molecular beams, one of them RPBE), the mean absolute error was 0.41 eV (46% of the mean size) in rev-vdW-DF2, 0.50 (55%) in r²SCAN+rVV10, 0.35 (39%) in optB88-vdW and 0.16 (18%) in RPBE. On average rev-vdW-DF2 put the 7 from the gas 0.56 eV (77%) too low, the 5 splittings on the surface 0.29 eV (31%) too low and the 3 recombinations 0.28 eV (22%) too high. In rev-vdW-DF2, 29 differences between them of over 0.2 eV (0.87 on average) were 58% off, and 86% had the right sign. So rev-vdW-DF2 missed our pass mark (0.2 eV and 25%, with differences under 50% off and 85% right in sign). RPBE met it. Trends between faces are barely tested. No measured case had a halogen, a precursor or a large ligand, or was on Mo or a silicide.", "A random 162 steps were searched again on PET-MAD alone, about three times as hard and from another seed. In rev-vdW-DF2 its top was over 0.1 eV lower (about 14% of a typical barrier) in 24, and that much higher in 11. Only 10 of the lower ones were converged saddles that lead to the products, and those were at most 0.5 eV lower.", "As a test of the program alone, VASP made r²SCAN+rVV10 single points on the same structures for 1099 steps of smaller fragments without spin. Its barriers differed from our DFT code's by a mean 0.004 eV (0.6% of their mean size), and by at most 0.03."], "outcome": "The top is a saddle that was converged on DFT's forces, with a negative curvature along its mode. DFT relaxations from its two sides gave the structures before and after it. Those could stop at 0.05 eV/Å, so either may be a shelf and no true minimum.", "top_above_the_reactants_eV": {"rev-vdW-DF2": 0.68, "r²SCAN+rVV10": 0.64, "optB88-vdW": 0.78, "RPBE": 0.78, "range": "0.14 eV, 19% of their mean size (0.14 eV without RPBE)"}, "reaction_energy_eV": {"rev-vdW-DF2": -0.27, "r²SCAN+rVV10": -0.31, "optB88-vdW": -0.18, "RPBE": -0.12, "range": "0.19 eV, 86% of their mean size (0.13 eV without RPBE)", "signs": "agree"}, "rates": {"about": "By transition-state theory, at kT/h over the highest in free energy of the top and the two sides, with no tunnelling, diffusion or count of equivalent paths. Where two fragments meet, a constant is per site, and is to be multiplied by both coverages. The adsorbate's atoms vibrate harmonically on a rigid slab, with imaginary modes and those under 50 cm⁻¹ raised to that, which understates the entropy of what is loosely bound.", "°C": [200, 300, 400], "forward": {"rev-vdW-DF2_zero_point_change_to_the_top_eV": -0.17, "rev-vdW-DF2_prefactor_over_the_top_at_300_°C_per_s": "9.7e+12", "log10_rate_constant_per_s": {"rev-vdW-DF2": [7.4, 8.5, 9.2], "r²SCAN+rVV10": [7.9, 8.8, 9.5], "optB88-vdW": [6.4, 7.6, 8.5], "RPBE": [6.4, 7.6, 8.5], "range": [1.5, 1.2, 1.0], "range_without_RPBE": [1.5, 1.2, 1.0]}}, "backward": {"rev-vdW-DF2_zero_point_change_to_the_top_eV": -0.01, "rev-vdW-DF2_prefactor_over_the_top_at_300_°C_per_s": "9.2e+12", "log10_rate_constant_per_s": {"rev-vdW-DF2": [2.9, 4.7, 6.0], "r²SCAN+rVV10": [2.9, 4.7, 5.9], "optB88-vdW": [2.8, 4.6, 5.8], "RPBE": [3.4, 5.1, 6.3], "range": [0.6, 0.5, 0.5], "range_without_RPBE": [0.1, 0.1, 0.2]}}}, "in_rev-vdW-DF2": {"apart": {"cyclo[CCCH2CH2CCH(O)CH2CH2]*": "O to 2 Ir; C to 2 Ir (×3)", "H*": "H to 2 Ir", "cyclo[CCCH2CH2CH(O)CCH2CH]*": "O to 2 Ir; C to 2 Ir (×3); C to 1 Ir"}, "along_the_path": {"before": {"eV_against_the_top_on_the_structures_mesh": -0.67, "parting_C8–H9_Å": 1.1, "bonded": "O to 2 Ir; C to 2 Ir (×3)"}, "top": {"eV_against_the_top_on_the_structures_mesh": 0.0, "parting_C8–H9_Å": 1.49, "bonded": "O to 2 Ir; C to 2 Ir (×3); C to 1 Ir; H to 1 Ir"}, "after": {"eV_against_the_top_on_the_structures_mesh": -0.53, "parting_C8–H9_Å": 2.35, "bonded": "O to 2 Ir; C to 2 Ir (×3); C to 1 Ir; H to 2 Ir"}}, "at_the_top": {"bonds_to_the_slab_Å": {"O1–Ir(s)": [2.1, 2.11], "C4–Ir(s)": [2.07, 2.11], "C8–Ir(s)": [2.3], "H9–Ir(s)": [1.79], "C11–Ir(s)": [2.01, 2.22], "C12–Ir(s)": [2.05, 2.17]}, "own_bonds_Å": {"O1–C2": 1.44, "C2–C4": 1.52, "C4–C5": 1.54, "C5–C8": 1.52, "C8–C11": 1.46, "C11–C12": 1.42, "C12–C13": 1.53, "C2–C16": 1.58, "C13–C16": 1.56}, "bader_charge_e": -0.88, "bader_charges_e": {"O1": -0.93, "C2": 0.47, "C4": -0.23, "C5": 0.04, "C8": -0.06, "C11": -0.27, "C12": -0.18, "C13": 0.05, "C16": 0.01}, "work_function_eV": {"clean": 5.81, "with_it": 4.51}, "d_band_centre_of_the_bonded_atoms_when_clean_eV": -2.02, "largest_move_of_a_slab_atom_Å": 0.18, "wavenumbers_cm-1": "829i 150 166 188 225 257 281 330 357 363 393 411 473 503 512 574 582 624 695 733 763 828 866 894 897 928 972 983 1001 1034 1043 1065 1155 1178 1191 1203 1233 1260 1274 1295 1320 1367 1402 1404 1431 1452 2867 2898 2918 2922 2961 2970 2978 3024", "structure_Å": "O1 0.00 0.00 1.58; C2 0.16 -1.15 2.43; H3 -0.60 -1.03 3.23; C4 -0.10 -2.46 1.69; C5 -0.09 -3.64 2.68; H6 0.21 -3.28 3.69; H7 -1.10 -4.07 2.79; C8 0.94 -4.69 2.29; H9 0.05 -5.46 1.39; H10 1.18 -5.45 3.04; C11 2.05 -4.13 1.52; C12 2.80 -2.94 1.65; C13 2.67 -2.18 2.97; H14 2.50 -2.92 3.77; H15 3.64 -1.70 3.20; C16 1.60 -1.04 3.07; H17 1.49 -0.81 4.14; H18 2.04 -0.14 2.60; Ir(s) -1.48 0.12 0.08; Ir(s) 1.40 0.13 0.03; Ir(s) -1.38 -2.62 0.07; Ir(s) 1.30 -2.57 0.13; Ir(s) 1.36 -5.43 0.16; Ir(s) 4.08 -2.60 0.08"}}, "run_times": ["a search for a fragment's poses with the learned potential PET-MAD (98 atoms): 761 s on 16 vCPUs (AMD EPYC).", "a search for a step's saddles with the learned potential PET-MAD (98 atoms): 837 s on 16 vCPUs (Intel Xeon).", "rev-vdW-DF2 search for a saddle and its ends in our DFT code, with the learned potential PET-MAD choosing the steps (98 atoms): 1,283 s on 16 vCPUs (AMD EPYC).", "rev-vdW-DF2 relaxation of a slab in our DFT code (80 atoms): 58 s on 16 vCPUs (Intel Xeon).", "rev-vdW-DF2 single point on a slab in our DFT code, with a search for lower electronic states, 3 runs (80 to 98 atoms): 29 to 641 s each on 16 vCPUs (AMD EPYC).", "r²SCAN+rVV10 single point on a slab in our DFT code, with a search for lower electronic states, 2 runs (80 to 98 atoms): 193 to 232 s each on 16 vCPUs (AMD EPYC).", "optB88-vdW single point on a slab in our DFT code, with a search for lower electronic states, 2 runs (80 to 98 atoms): 49 to 237 s each on 16 vCPUs (AMD EPYC, Intel Xeon).", "RPBE single point on a slab in our DFT code, with a search for lower electronic states, 2 runs (80 to 98 atoms): 56 to 62 s each on 16 vCPUs (AMD EPYC).", "searches for saddles and their ends with a learned potential, and not DFT (98 atoms): 17 s on one shared H100.", "rev-vdW-DF2 force constants of an adsorbate by finite differences in our DFT code, 3 runs (98 atoms): 665 to 828 s each on 16 vCPUs (AMD EPYC)."]}